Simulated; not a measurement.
{"material": "amorphous SiO₂/largely crystalline HfO₂ with an oxide layer of 75% Li and 25% Mo", "family": "dipole layers between amorphous silica and largely crystalline hafnia", "design": {"dopant": "Mo", "codopant": "Li", "share": 75}, "added_cations_1e14_per_cm2": {"Li": 5.44, "Mo": 1.81}, "method": "Learned potentials made this structure. NEP89 quenched the two films, and PET-MAD relaxed them, and then, with every mass set to 25 u, melted the middle of the stack at 5000 K, held it at 3200 K for 4.5 ps, cooled it to 1400 K in 9 ps and then to 100 K, and relaxed it. r²SCAN at 500 eV (PAW, Γ point, dipole correction) then relaxed it for up to 12 steps, towards 0.12 eV/Å. Atoms tagged 0 stayed where the potentials put them, and those tagged 2 moved as one body. The undoped stacks' and crystalline oxides' values were calculated beforehand in the DFT code, with the same PAW files. A threshold shift is the vacuum step of a blank, which is the same stack with a layer of HfO₂, less this stack's.", "check_against_measurements": "This method missed its check: for six elements, differences between mean shifts were 0.32 V off, where 0.25 was allowed and predicting no change gives 0.44. That supports a large change's direction, and not its size. The other quantities are unchecked. No measured shift was compared for Li. No measured shift was compared for Mo.", "limits": "There is no silicon channel, gate metal or fixed charge, and the layer was put at the interface by hand. The potentials have no explicit long-range electrostatics. PET-MAD's energies favour large dipoles more than r²SCAN's do, so it probably exaggerates differences between layers. The slab's free faces can set its gap. The melt's height is fixed by an assumed volume for each oxide, which the added thickness mostly repeats.", "note": "This is one small glass. Its step scatters from glass to glass by 0.6 to 1.2 V, depending on the layer, so only the mean of many is a prediction. A state's shares are as the DFT code divides it among the atoms, and another division would give other shares.", "zero_of_the_shifts": "The blank only adds HfO₂ to HfO₂, which should shift nothing, yet its vacuum step lies 0.26 ± 0.05 V from that of the stack with no layer, for an unknown cause. So the zero of these shifts is unsure by about that much, and those from the blank were mostly more negative than the measured ones.", "threshold_shift_of_all_cells_V": {"mean": -0.818, "standard_error": 0.082, "cells": 128, "mean_from_the_stack_with_no_layer": -0.553}, "r2SCAN": {"vacuum_step_hafnia_less_silica_eV": -2.486, "slab_gap_eV": 1.995, "highest_filled_state_shares": {"O": 0.95, "Si": 0.05, "Hf": 0.0, "Mo": 0.0, "Li": 0.0}, "lowest_empty_state_shares": {"O": 0.39, "Si": 0.01, "Hf": 0.02, "Mo": 0.57, "Li": 0.01}, "threshold_shift_V": 0.541, "largest_force_left_eV_per_angstrom": 0.098, "dopants": {"Li": {"effective_coordination_number": 2.59, "oxygen_bond_angstrom": 1.924, "share_of_its_oxygens_on_Si": 0.62, "share_of_its_oxygens_on_Hf": 0.38}, "Mo": {"effective_coordination_number": 4.21, "oxygen_bond_angstrom": 1.823, "share_of_its_oxygens_on_Si": 0.2, "share_of_its_oxygens_on_Hf": 0.8}}, "Si_O_Si_bridges": 42, "oxygens_on_one_Si": 13, "O_O_bonds": 0}, "structure_from_the_learned_potentials": {"cell_angstrom": [10.5, 10.5, 28.0], "elements": "O O O O O Si Si O Si Si Si Si O O O O O O Si O O O Si O Si Si O Si Si O O O O O O Si O O O O Si O O O O Si Si Si O O O Si Si Si O O O O O O O Si O O O Si O O Si Si O O Hf Hf O Hf Hf O Hf O O O O O Hf O O O O Hf O O Hf Hf Hf Hf Hf O Hf O O Hf Hf O O O O O O O O Hf O O Hf O Hf O O O O O Hf O O Hf O O O O O Hf O O O O Hf O Hf O O O Hf O Mo Li Li Li O O O O O O Li O Li Li O O Mo", "tags": "11100010101011010011110001001100010111001110101101010011110111000111000021212112221112111112212111112221211122222222222121111112212221112112122211111111111111111", "positions_angstrom": [[7.252, 0.837, 9.277], [0.964, 8.028, 9.15], [8.871, 0.006, 12.76], [3.056, 2.138, 5.141], [9.836, 2.84, 7.434], [6.588, 8.017, 8.39], [9.081, 9.191, 11.829], [6.633, 6.939, 7.186], [2.59, 8.266, 9.152], [5.746, 5.693, 6.698], [5.924, 5.011, 14.054], [9.728, 3.36, 5.879], [9.192, 9.756, 10.321], [4.216, 4.125, 16.984], [7.892, 8.933, 8.236], [1.755, 1.221, 11.689], [4.562, 0.267, 6.308], [6.863, 2.815, 7.374], [6.296, 8.5, 11.256], [1.26, 3.724, 11.065], [7.058, 5.34, 13.025], [6.419, 7.49, 9.931], [1.737, 2.535, 5.975], [1.404, 1.349, 7.051], [3.181, 6.99, 6.554], [0.208, 6.639, 9.613], [0.522, 5.616, 8.383], [4.098, 9.515, 7.175], [8.487, 1.572, 12.446], [1.899, 10.257, 16.357], [2.936, 9.624, 8.326], [5.341, 8.984, 8.064], [10.031, 4.957, 6.004], [9.722, 2.247, 11.631], [1.696, 6.51, 6.153], [0.722, 2.254, 10.977], [3.156, 8.403, 10.659], [3.388, 10.108, 12.664], [3.284, 7.019, 8.188], [5.412, 4.876, 8.06], [2.488, 0.051, 17.792], [0.594, 1.667, 9.493], [5.103, 7.888, 12.164], [1.871, 3.975, 6.743], [4.442, 1.276, 10.904], [6.883, 3.196, 5.779], [3.595, 8.525, 12.319], [0.904, 7.052, 12.439], [3.531, 8.483, 6.052], [1.18, 6.322, 10.981], [0.426, 2.668, 5.019], [3.323, 1.064, 11.985], [5.512, 3.273, 8.174], [0.095, 1.511, 8.006], [9.281, 6.387, 10.231], [7.754, 8.223, 12.0], [2.416, 7.496, 12.906], [4.036, 9.92, 17.633], [6.562, 4.777, 5.65], [2.453, 1.642, 18.31], [7.06, 1.771, 11.724], [8.408, 10.268, 8.972], [9.449, 0.382, 7.908], [4.343, 6.039, 5.974], [8.344, 2.953, 5.171], [6.116, 1.247, 10.462], [5.734, 2.753, 9.666], [6.087, 10.022, 10.924], [0.892, 5.282, 6.844], [4.426, 1.811, 5.932], [4.299, 2.592, 7.355], [5.72, 2.302, 5.084], [7.433, 1.754, 22.551], [0.433, 7.75, 18.842], [2.18, 0.611, 22.97], [3.831, 6.868, 15.003], [3.933, 1.761, 22.551], [5.405, 1.764, 18.664], [7.47, 2.295, 15.528], [2.178, 5.864, 22.978], [0.43, 3.014, 20.972], [9.18, 8.304, 22.92], [4.238, 7.103, 17.003], [0.249, 5.941, 13.43], [0.606, 2.877, 18.758], [5.685, 0.611, 22.974], [7.566, 9.238, 17.34], [7.769, 1.037, 18.345], [2.172, 4.046, 19.318], [7.232, 2.823, 18.937], [9.2, 6.707, 19.216], [0.428, 5.54, 21.164], [3.928, 7.014, 22.548], [0.699, 5.325, 15.523], [9.181, 9.672, 21.442], [3.89, 3.134, 18.702], [7.477, 7.891, 18.927], [5.678, 4.244, 19.231], [5.596, 5.628, 17.446], [7.463, 3.678, 17.105], [9.178, 5.862, 22.981], [0.43, 1.757, 22.551], [5.682, 9.676, 21.446], [6.238, 0.869, 15.853], [5.68, 5.867, 22.978], [1.91, 6.888, 15.448], [10.33, 8.929, 17.144], [2.042, 9.589, 19.091], [7.433, 0.289, 21.153], [5.68, 3.053, 22.926], [9.181, 3.049, 22.934], [2.18, 9.678, 21.442], [2.177, 8.306, 22.914], [0.43, 8.266, 20.961], [7.431, 7.012, 22.55], [0.43, 0.293, 21.156], [9.18, 4.422, 21.459], [7.44, 3.012, 20.972], [5.677, 8.307, 22.92], [3.754, 1.798, 15.767], [3.931, 8.266, 20.962], [5.585, 6.883, 19.09], [9.1, 5.252, 17.594], [2.268, 7.043, 19.071], [10.405, 8.349, 12.315], [5.991, 0.085, 17.676], [2.185, 3.921, 14.964], [7.435, 8.261, 20.964], [3.929, 5.539, 21.165], [3.612, 2.25, 13.17], [3.934, 0.292, 21.158], [5.68, 4.427, 21.456], [2.182, 3.052, 22.926], [0.295, 6.31, 17.331], [9.159, 3.829, 19.218], [5.858, 5.974, 15.389], [0.429, 7.014, 22.548], [9.216, 5.273, 15.544], [3.919, 8.067, 18.831], [9.179, 0.606, 22.972], [9.149, 9.322, 19.331], [7.432, 5.538, 21.164], [2.178, 4.425, 21.455], [3.932, 3.014, 20.969], [3.77, 3.144, 14.732], [2.492, 4.898, 10.662], [7.657, 6.193, 11.078], [8.663, 5.862, 13.88], [10.363, 1.003, 18.388], [4.274, 5.097, 13.767], [8.97, 0.802, 16.081], [5.82, 9.363, 19.347], [4.112, 8.59, 14.358], [0.251, 3.78, 17.078], [10.329, 4.768, 11.552], [7.452, 6.396, 17.48], [1.209, 8.651, 15.802], [3.474, 10.195, 15.124], [5.836, 3.423, 14.663], [8.41, 2.369, 13.85], [9.279, 10.343, 17.534]]}, "structure_after_r2SCAN": {"cell_angstrom": [10.5, 10.5, 28.0], "elements": "O O O O O Si Si O Si Si Si Si O O O O O O Si O O O Si O Si Si O Si Si O O O O O O Si O O O O Si O O O O Si Si Si O O O Si Si Si O O O O O O O Si O O O Si O O Si Si O O Hf Hf O Hf Hf O Hf O O O O O Hf O O O O Hf O O Hf Hf Hf Hf Hf O Hf O O Hf Hf O O O O O O O O Hf O O Hf O Hf O O O O O Hf O O Hf O O O O O Hf O O O O Hf O Hf O O O Hf O Mo Li Li Li O O O O O O Li O Li Li O O Mo", "tags": "11100010101011010011110001001100010111001110101101010011110111000111000021212112221112111112212111112221211122222222222121111112212221112112122211111111111111111", "positions_angstrom": [[7.233, 0.815, 9.259], [0.929, 8.032, 9.123], [8.88, -0.024, 12.762], [3.056, 2.138, 5.141], [9.836, 2.84, 7.434], [6.588, 8.017, 8.39], [9.095, 9.172, 11.819], [6.633, 6.939, 7.186], [2.543, 8.253, 9.068], [5.746, 5.693, 6.698], [5.902, 4.957, 13.977], [9.728, 3.36, 5.879], [9.194, 9.747, 10.317], [4.244, 3.975, 16.907], [7.892, 8.933, 8.236], [1.77, 1.114, 11.66], [4.562, 0.267, 6.308], [6.863, 2.815, 7.374], [6.324, 8.479, 11.275], [1.319, 3.662, 11.143], [7.05, 5.304, 12.961], [6.424, 7.482, 9.938], [1.737, 2.535, 5.975], [1.404, 1.349, 7.051], [3.181, 6.99, 6.554], [0.214, 6.627, 9.613], [0.522, 5.616, 8.383], [4.098, 9.515, 7.175], [8.504, 1.54, 12.416], [1.872, 10.22, 16.275], [2.936, 9.624, 8.326], [5.341, 8.984, 8.064], [10.031, 4.957, 6.004], [9.748, 2.19, 11.608], [1.696, 6.51, 6.153], [0.758, 2.202, 10.984], [3.15, 8.388, 10.552], [3.447, 10.033, 12.671], [3.284, 7.019, 8.188], [5.412, 4.876, 8.06], [2.461, -0.061, 17.718], [0.623, 1.681, 9.481], [5.082, 7.898, 12.178], [1.871, 3.975, 6.743], [4.44, 1.188, 10.855], [6.883, 3.196, 5.779], [3.576, 8.517, 12.101], [0.953, 7.06, 12.41], [3.531, 8.483, 6.052], [1.241, 6.325, 10.95], [0.426, 2.668, 5.019], [3.341, 0.999, 11.964], [5.512, 3.273, 8.174], [0.095, 1.511, 8.006], [9.31, 6.391, 10.274], [7.775, 8.194, 12.019], [2.478, 7.547, 12.877], [4.007, 9.811, 17.601], [6.562, 4.777, 5.65], [2.451, 1.52, 18.251], [7.071, 1.745, 11.707], [8.409, 10.264, 8.966], [9.449, 0.382, 7.908], [4.343, 6.039, 5.974], [8.344, 2.953, 5.171], [6.116, 1.231, 10.445], [5.72, 2.742, 9.668], [6.12, 9.994, 10.938], [0.892, 5.282, 6.844], [4.426, 1.811, 5.932], [4.299, 2.592, 7.355], [5.72, 2.302, 5.084], [7.423, 1.603, 22.468], [0.437, 7.652, 18.754], [2.17, 0.46, 22.888], [3.845, 6.886, 14.967], [3.922, 1.61, 22.468], [5.401, 1.637, 18.576], [7.462, 2.214, 15.462], [2.167, 5.714, 22.896], [0.419, 2.863, 20.889], [9.17, 8.153, 22.837], [4.162, 6.886, 16.997], [0.303, 5.922, 13.363], [0.592, 2.757, 18.669], [5.674, 0.46, 22.891], [7.549, 9.118, 17.245], [7.749, 0.905, 18.281], [2.167, 3.911, 19.242], [7.222, 2.692, 18.85], [9.201, 6.604, 19.133], [0.417, 5.389, 21.081], [3.917, 6.864, 22.466], [0.734, 5.29, 15.454], [9.17, 9.521, 21.359], [3.884, 3.0, 18.623], [7.463, 7.77, 18.834], [5.669, 4.11, 19.161], [5.596, 5.501, 17.374], [7.476, 3.568, 17.035], [9.167, 5.712, 22.898], [0.419, 1.606, 22.469], [5.671, 9.524, 21.363], [6.223, 0.801, 15.781], [5.669, 5.716, 22.895], [1.888, 6.889, 15.36], [10.31, 8.811, 17.032], [1.99, 9.467, 19.0], [7.422, 0.138, 21.07], [5.669, 2.902, 22.843], [9.17, 2.898, 22.851], [2.169, 9.527, 21.359], [2.166, 8.155, 22.832], [0.419, 8.115, 20.879], [7.42, 6.86, 22.468], [0.419, 0.142, 21.073], [9.169, 4.27, 21.376], [7.429, 2.861, 20.89], [5.666, 8.156, 22.838], [3.739, 1.719, 15.676], [3.92, 8.116, 20.879], [5.586, 6.756, 19.026], [9.126, 5.156, 17.525], [2.254, 6.938, 19.053], [10.449, 8.35, 12.282], [5.97, -0.039, 17.568], [2.208, 3.878, 14.916], [7.424, 8.11, 20.881], [3.919, 5.388, 21.082], [3.622, 2.201, 13.107], [3.923, 0.142, 21.075], [5.67, 4.276, 21.373], [2.171, 2.901, 22.843], [0.345, 6.19, 17.293], [9.153, 3.708, 19.149], [5.852, 5.898, 15.33], [0.418, 6.862, 22.465], [9.251, 5.231, 15.48], [3.91, 7.934, 18.747], [9.168, 0.455, 22.889], [9.141, 9.214, 19.248], [7.422, 5.388, 21.082], [2.167, 4.274, 21.372], [3.921, 2.863, 20.886], [3.787, 3.091, 14.678], [2.491, 4.852, 10.619], [7.661, 6.102, 11.063], [8.612, 5.868, 13.87], [10.367, 0.886, 18.276], [4.272, 5.048, 13.675], [8.937, 0.69, 16.003], [5.818, 9.236, 19.261], [4.267, 8.638, 14.736], [0.244, 3.676, 17.007], [10.431, 4.74, 11.654], [7.451, 6.276, 17.412], [1.167, 8.652, 15.641], [3.443, 10.221, 15.06], [5.835, 3.363, 14.592], [8.433, 2.352, 13.812], [9.261, 10.223, 17.444]]}, "run_times": ["melt and quench of 2 cells with the learned potential PET-MAD, 64 runs (161 atoms): 2,026 to 5,312 s each on 4 vCPUs (AMD EPYC, Intel Xeon).", "r²SCAN relaxation, 128 runs (161 atoms): 101 to 1,311 s each on 16 vCPUs (AMD EPYC, Intel Xeon).", "HSE06 single point, 4 runs (161 atoms): 416 to 1,036 s each on 16 vCPUs (AMD EPYC, Intel Xeon)."]}